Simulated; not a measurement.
{"material": "amorphous Ta₅₉Sc₂₃Ti₁₃La₅ oxide", "family": "amorphous high-κ oxides", "design": {"base": "Ta", "second": "La", "second_percent": 5, "third": "Ti", "third_percent": 13, "fourth": "Sc", "fourth_percent": 23, "nitrogen": 0}, "nominal_atomic_percent": {"La": 1.58, "O": 68.3, "Sc": 7.29, "Ta": 18.7, "Ti": 4.12}, "method": "One cell of this glass, which learned potentials quenched from the melt and DFT then relaxed. One cell's values scatter about the glass's. Springs kept the hot anions from pairing. So fast a quench leaves more disorder than a real glass has, and the composition may really crystallise or unmix. VASP then calculated the cells in r²SCAN+rVV10 at one k-point, without spin. A learned potential proposes how the ions follow a strain or a field, and directions in which it slides are pinned. That can leave one cell's modulus a fifth too high. The moduli are Voigt's averages, an upper bound. Neighbours are counted within 1.32 times the cation's usual distance to its three nearest anions, and their means are over the cations. The mean bond length averages each kind of bond's median. The formation energy is from the elements' crystals and molecules, with no correction. The electrons' responses are plain r²SCAN's. The spectrum is of independent electrons on a finer mesh, with the empty bands raised by HSE06's shift. Tauc's line is fitted where α is 30,000 to 200,000 per cm, and no gap is given where it ends well below the cells' lowest transitions. The index is at 633 nm, from ε∞ in a finite field, with that spectrum's dispersion.", "check_against_measurements": {"summary": "Against measurements on dense films and bulk glasses of oxides and oxynitrides, this method's mean error, and its root-mean-square error in a change, were: density 1% low and 5% (45 cases); Young's modulus 18% low and 21% (29 cases); index 1% high and 3% (34 cases); dielectric constant κ 3% low and 37% (76 cases); Tauc gap 13% low and 23% (31 cases, and 1 with no value). Over amorphous materials of all sorts, they were 1% high and 2% for 50 bond lengths, and 1% high and 13% for 53 coordination numbers. No formation energy or thermal conductivity was compared.", "properties": {"density": {"bar": "met", "least_change_taken_as_resolved": "12%"}, "Young's modulus": {"bar": "missed, with an error in a change of 21% (23% among films), against a bar of 11% and 64% for predicting no change", "least_change_taken_as_resolved": "26%"}, "refractive index": {"bar": "missed, with an error in a change of 4.1% among films, against a bar of 3.5% and 19% for predicting no change", "least_change_taken_as_resolved": "7%"}, "dielectric constant κ": {"bar": "missed, with an error in a change of 37% (45% among films), against a bar of 15% and 90% for predicting no change", "least_change_taken_as_resolved": "57%"}, "Tauc gap": {"bar": "missed, with an error in a change of 23%, against a bar of 9% and 39% for predicting no change", "least_change_taken_as_resolved": "26%"}, "mean bond length": {"bar": "missed, with an error in a change of 2.7% among films, against a bar of 2% and 22% for predicting no change", "least_change_taken_as_resolved": "4%"}, "mean coordination number": {"bar": "missed, with an error in a change of 13% (15% among films), against a bar of 10% and 69% for predicting no change", "least_change_taken_as_resolved": "17%"}}}, "atoms_in_the_cell": {"La": 2, "O": 69, "Sc": 7, "Ta": 19, "Ti": 4}, "density_g_per_cm3": 6.781, "youngs_modulus_gpa": 94.136, "mean_coordination": 5.688, "mean_bond_length_angstrom": 2.018, "formation_energy_ev_per_atom": -3.244, "bulk_modulus_gpa": 70.812, "shear_modulus_gpa": 36.817, "failures": [], "structure_from_the_learned_potential": {"cubic_cell_side_angstrom": 11.014, "positions_angstrom": {"La": [[3.622, 7.978, 7.177], [9.728, 8.771, 1.955]], "O": [[4.763, 9.763, 1.557], [4.645, 6.555, 2.009], [9.493, 0.391, 6.673], [9.83, 6.378, 1.744], [4.461, 1.305, 5.366], [4.083, 10.022, 6.018], [2.053, 7.836, 0.049], [0.607, 1.624, 9.506], [5.789, 6.594, 8.061], [4.296, 0.746, 9.921], [1.701, 1.799, 1.222], [5.421, 7.632, 4.461], [7.508, 7.396, 2.501], [2.277, 5.348, 3.147], [1.122, 1.456, 5.105], [1.231, 4.578, 1.011], [9.418, 2.322, 4.738], [7.835, 1.583, 2.995], [0.157, 7.313, 4.0], [5.027, 1.596, 1.905], [2.765, 3.064, 9.475], [1.899, 8.883, 8.402], [4.814, 8.235, 10.145], [5.049, 3.568, 6.97], [8.102, 1.819, 8.601], [7.992, 10.322, 1.274], [3.481, 5.519, 7.597], [5.81, 1.015, 7.698], [2.813, 7.47, 5.08], [10.272, 8.653, 6.366], [3.064, 10.901, 3.589], [0.53, 9.771, 2.911], [3.996, 5.546, 10.102], [5.96, 3.329, 3.825], [10.444, 2.714, 7.229], [1.023, 6.548, 6.827], [3.231, 2.872, 3.82], [1.661, 3.776, 6.27], [8.099, 7.118, 5.322], [5.377, 3.276, 9.899], [8.445, 4.492, 2.748], [7.545, 9.891, 6.148], [8.999, 5.177, 10.615], [8.164, 8.101, 8.29], [6.997, 4.488, 8.308], [7.648, 7.239, 10.666], [1.884, 10.745, 10.373], [3.672, 3.74, 1.05], [7.001, 1.96, 0.333], [1.184, 5.198, 9.286], [7.635, 4.205, 5.738], [9.306, 5.945, 7.668], [7.055, 1.442, 5.556], [5.676, 9.285, 7.697], [8.633, 9.554, 3.851], [0.533, 3.371, 3.316], [2.77, 8.116, 2.714], [1.609, 9.824, 5.564], [6.085, 10.31, 4.104], [10.119, 10.381, 8.767], [9.567, 1.332, 10.604], [2.583, 0.82, 7.442], [10.248, 0.962, 1.923], [4.372, 5.127, 4.861], [10.526, 7.641, 9.793], [6.538, 4.652, 1.028], [6.994, 10.201, 9.82], [10.469, 4.886, 4.935], [10.854, 9.928, 0.262]], "Sc": [[7.448, 5.92, 6.903], [6.988, 2.751, 7.149], [10.309, 6.676, 5.881], [0.153, 5.434, 2.991], [3.911, 8.022, 0.924], [6.253, 1.028, 9.663], [8.545, 0.373, 4.774]], "Ta": [[7.165, 8.257, 4.131], [0.115, 3.077, 5.375], [2.646, 0.392, 5.479], [9.901, 1.35, 8.43], [4.789, 0.015, 2.829], [5.77, 10.876, 6.23], [0.308, 0.768, 0.349], [5.095, 4.789, 8.561], [6.4, 8.55, 9.296], [1.02, 8.862, 9.989], [8.412, 1.026, 1.252], [2.436, 4.594, 10.537], [3.787, 6.523, 3.677], [8.063, 5.84, 1.119], [2.649, 1.148, 9.247], [2.192, 3.316, 2.352], [7.847, 3.32, 4.034], [1.499, 8.693, 4.007], [9.117, 9.561, 7.352]], "Ti": [[4.593, 3.353, 5.011], [9.131, 6.599, 9.415], [1.728, 5.119, 7.496], [5.506, 3.192, 0.721]]}}, "structure_relaxed_by_dft": {"cubic_cell_side_angstrom": 10.926, "positions_angstrom": {"La": [[3.485, 7.854, 7.076], [9.598, 8.695, 1.881]], "O": [[4.678, 9.682, 1.717], [4.66, 6.502, 1.986], [9.325, 0.402, 6.753], [9.758, 6.336, 1.686], [4.42, 1.201, 5.204], [3.96, 9.929, 6.027], [2.06, 7.737, 10.812], [0.645, 1.659, 9.529], [5.665, 6.621, 8.056], [4.371, 0.788, 9.899], [1.713, 1.784, 1.275], [5.4, 7.493, 4.486], [7.437, 7.319, 2.444], [2.283, 5.287, 3.161], [1.055, 1.445, 5.054], [1.181, 4.618, 1.043], [9.319, 2.284, 4.722], [7.657, 1.513, 2.995], [0.176, 7.387, 3.906], [4.881, 1.606, 1.937], [2.737, 3.12, 9.453], [1.932, 9.011, 8.274], [5.073, 8.469, 10.28], [4.988, 3.496, 6.955], [8.024, 1.818, 8.621], [7.849, 10.237, 1.047], [3.381, 5.412, 7.599], [5.769, 0.989, 7.668], [2.794, 7.551, 4.937], [10.091, 8.609, 6.497], [2.926, 10.628, 3.63], [0.528, 9.798, 2.709], [3.94, 5.664, 10.055], [5.852, 3.354, 3.792], [10.37, 2.745, 7.197], [1.124, 6.573, 6.756], [3.152, 2.832, 3.865], [1.667, 3.752, 6.18], [8.122, 7.031, 5.208], [5.283, 3.347, 9.82], [8.398, 4.405, 2.711], [7.484, 9.775, 6.153], [8.988, 4.996, 10.52], [8.083, 7.671, 8.039], [6.937, 4.538, 8.239], [7.628, 7.061, 10.503], [1.926, 10.679, 10.374], [3.612, 3.768, 1.024], [6.853, 1.841, 0.244], [1.054, 5.186, 9.228], [7.57, 4.16, 5.705], [9.405, 5.711, 7.53], [6.976, 1.436, 5.532], [5.539, 9.198, 7.644], [8.535, 9.509, 3.772], [0.494, 3.359, 3.274], [2.707, 7.993, 2.559], [1.439, 9.775, 5.536], [6.004, 10.159, 4.149], [10.254, 10.369, 8.714], [9.498, 1.389, 10.575], [2.597, 0.923, 7.438], [10.096, 0.959, 1.97], [4.262, 5.102, 4.898], [10.418, 7.63, 9.57], [6.489, 4.519, 1.032], [7.493, 9.893, 9.139], [10.408, 4.919, 4.882], [10.747, 9.84, 0.224]], "Sc": [[7.483, 5.904, 6.825], [6.949, 2.713, 7.149], [10.303, 6.754, 5.793], [0.157, 5.443, 2.945], [3.889, 7.942, 0.879], [6.368, 0.68, 9.545], [8.498, 0.346, 4.823]], "Ta": [[7.121, 8.17, 4.086], [0.093, 3.096, 5.294], [2.547, 0.376, 5.531], [9.864, 1.407, 8.433], [4.683, 0.053, 2.947], [5.698, 10.731, 6.202], [0.312, 0.761, 0.427], [5.023, 4.738, 8.525], [6.403, 8.252, 9.071], [1.002, 8.864, 9.826], [8.288, 1.029, 1.251], [2.371, 4.693, 10.478], [3.771, 6.498, 3.638], [8.016, 5.718, 1.062], [2.694, 1.189, 9.267], [2.192, 3.33, 2.363], [7.732, 3.262, 4.01], [1.532, 8.799, 3.848], [8.954, 9.513, 7.547]], "Ti": [[4.521, 3.344, 5.026], [9.18, 6.367, 9.247], [1.629, 5.058, 7.446], [5.417, 3.098, 0.712]]}}, "run_times": ["melt and quench on the learned potential PET-MAD-S 1.6 (with VASP's single points, to correct its pressure), 6 runs (98 to 101 atoms): 7,639 to 9,017 s each on 4 vCPUs (AMD EPYC, Intel Xeon).", "r²SCAN+rVV10 relaxation in VASP, 6 runs (98 to 101 atoms): 334 to 2,872 s each on 16 vCPUs (AMD EPYC, Intel Xeon).", "r²SCAN response to a field in VASP, 4 runs (98 to 101 atoms): 1,508 to 5,208 s each on 16 vCPUs (AMD EPYC, Intel Xeon).", "r²SCAN+rVV10 force constants in VASP, 4 runs (98 to 101 atoms): 597 to 825 s each on 16 vCPUs (AMD EPYC, Intel Xeon).", "r²SCAN+rVV10 elastic constants in VASP, 6 runs (98 to 101 atoms): 1,102 to 2,234 s each on 16 vCPUs (AMD EPYC, Intel Xeon).", "HSE06 levels in VASP, 4 runs (98 to 101 atoms): 223 to 438 s each on 16 vCPUs (AMD EPYC, Intel Xeon).", "r²SCAN optical spectrum in VASP, 4 runs (98 to 101 atoms): 1,031 to 1,161 s each on 16 vCPUs (AMD EPYC).", "r²SCAN response to a field in VASP (again, by damped steps, as the Born charges had missed their sum rule) (101 atoms): 2,046 s on 16 vCPUs (Intel Xeon)."]}